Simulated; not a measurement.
{"formula": "Mn2Co3IrAl2", "space_group": "P-4m2", "property": "magnetic ground state among collinear orders", "method": {"name": "r²SCAN", "program": "dft", "known_error": "On metals of V to Ni other than oxides and halides in our tests, it told rightly whether a magnet has a net moment or is an antiferromagnet in 82 of 96, made strong magnets' net moments 14% too large on average, and gave moments to 13 of 22 that have no magnetic order. Its competing phases and elements may have used any of our builds. Put on one zero, their energies agreed within 0.13 meV per atom in nine of ten, but about one magnetic run in fifty ended in another state."}, "notes": ["The moments are spins alone, and a site's is that within a sphere whose radius is about 0.4 of its atom's shortest bond.", "A label such as Co1 counts that element's sites, in the structure's order.", "The values with spin–orbit coupling rest on a further run, with no atom moved and the spins started along c. All the others leave it out.", "The polarisation is averaged over about 0.1 eV.", "Moments that are too large can reverse the polarisation's sign, as they do in iron.", "r²SCAN puts the magnetic metals Cr, Fe and Co too low in energy beside many of their compounds, so one that has been made can seem unstable, most of all where that element is among its competing phases.", "In our tests r²SCAN made most magnetic metals' net moments too large, a few by over half. A weak moment can be several times too large, and even a large one may not be real."], "caution": "Some of these results are doubtful; see the notes after them.", "values": {"magnetic_order": "ferromagnetic", "kind_of_order_is_decided_in_this_method": true, "net_moment_μB_per_formula_unit": 8.3, "magnetisation_T": 1.01, "site_moments_μB": {"Mn": 3.0, "Co1": 1.03, "Co2": 1.04, "Co3": 0.95, "Al": -0.09}, "spin_polarisation_at_fermi_level_percent": 43, "with_spin_orbit": {"sizes_of_spin_moments_μB": {"Mn": 3.0, "Co": 1.02}, "net_spin_moment_μB_per_formula_unit": 8.34}, "without_it_on_the_same_k_points": {"sizes_of_spin_moments_μB": {"Mn": 3.0, "Co": 1.01}, "net_spin_moment_μB_per_formula_unit": 8.31}, "list_of_orders": [{"order": "parallel spins", "energy_meV_per_magnetic_atom": 0}, {"order": "spins opposed in half of the Co1–Mn pairs at 2.46 Å, half of the Mn–Mn pairs at 3.99 Å and none at 5.77 Å (1.3 μB on Co)", "energy_meV_per_magnetic_atom": 129}, {"order": "spins opposed in half of the Co1–Mn pairs at 2.46 Å, all of the Mn–Mn pairs at 3.99 Å and none at 5.77 Å (1.3 μB on Co)", "energy_meV_per_magnetic_atom": 133}]}, "structure": {"cell": {"a": 4.081, "c": 5.773}, "sites": [["Mn", "2g", 0, 0.5, 0.238], ["Co", "1a", 0, 0, 0], ["Co", "1b", 0.5, 0.5, 0], ["Co", "1c", 0.5, 0.5, 0.5], ["Ir", "1d", 0, 0, 0.5], ["Al", "2g", 0, 0.5, 0.7585]], "relaxed_in": "r²SCAN", "starting_structure": "a calculated one from the Open Quantum Materials Database"}, "ground_state": {"method": "r²SCAN", "program": "dft", "energy_above_hull_meV_per_atom": 37}, "notes_on_the_results": {"notes": ["By their coarse meshes of k-points, the list's energies can be several meV off.", "This is the lowest state found from 13 collinear starts. The list's distances and energies, per Mn or Co atom, are from rougher runs with fewer k-points, on the structure relaxed from parallel spins. With the two compared states relaxed and with the full k-points, the best other state lies 116 meV per Mn or Co atom higher. The list leaves out further states, from +136 up."]}}